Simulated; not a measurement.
{"formula": "ThFe3", "space_group": "R-3m", "property": "Bader charges", "method": {"name": "r²SCAN, with Bader's analysis of the density", "program": "our DFT code", "known_error": "In our tests on over 100 crystals, our DFT code's and VASP's mean charges of an element differed by 0.01 e in the median, and by about 0.3 e at most, in perchlorates, where our DFT code's match a calculation with all the electrons."}, "notes": ["Sites are numbered by element in the order of the structure's list, and are given only where an element's atoms differ by 0.05 e or more.", "A Bader charge is not an oxidation state: in a salt it's usually smaller, and in an alloy it also counts how the atoms share the space.", "Our own script averages the atoms' charges, and gives any maximum of the density on a bond between two like atoms of a non-metal or metalloid to those atoms.", "Electrons between the atoms, as in an electride, count as an atom's unless the density has a maximum there.", "The values leave out spin–orbit coupling.", "The remaining notes are on the crystal's structure and ground state.", "r²SCAN puts the magnetic metals Cr, Fe and Co too low in energy beside many of their compounds, so one that has been made can seem unstable, most of all where that element is among its competing phases.", "r²SCAN can give a metal moments that are too large, or that the real one lacks, and can choose the wrong order."], "structure": {"cell": {"a": 5.192, "c": 25.24}, "sites": [["Th", "3a", 0, 0, 0], ["Th", "6c", 0, 0, 0.1415], ["Fe", "3b", 0, 0, 0.5], ["Fe", "6c", 0, 0, 0.3323], ["Fe", "18h", 0.1644, 0.8356, 0.4141]], "relaxed_in": "r²SCAN", "starting_structure": "a calculated one from the Materials Project"}, "values": {"mean_charges_e": {"Th": 1.17, "Fe": -0.39}, "charges_of_unlike_sites_e": {"Th1": 1.52, "Th2": 0.99, "Fe1": -0.51, "Fe2": -0.3, "Fe3": -0.4}, "mean_basin_volumes_Å3": {"Th": 21.9, "Fe": 14.5}}, "ground_state": {"method": "r²SCAN", "program": "our DFT code", "energy_above_hull_meV_per_atom": 54, "magnetic_order": "ferromagnetic"}, "run_times": {"this_property": ["Our DFT code, r²SCAN single point with Bader charges (12 atoms, 512 k-points, spin-polarised): 45 s on 16 vCPUs (AMD EPYC)."]}}